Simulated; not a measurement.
{"formula": "ZrTa3N6", "space_group": "P2_1/m", "property": "plasma frequency and Fermi velocity", "method": {"name": "r²SCAN", "program": "The DFT code and BoltzTraP2 26.3.1", "known_error": "In our tests on 28 metals, its plasma frequencies missed the measured ones by 13% in the median and were mostly too high, most of all in the magnets Fe and FeSn, at 1.7 and 2.6 times the measured."}, "notes": ["BoltzTraP2 interpolated the bands from 697 irreducible k-points. The sums over the Fermi surface are at 300 K, without spin–orbit coupling. The plasma frequency is Drude's, unscreened. All electrons are taken to have one mean free path λ, which isn't calculated. Correlations that make electrons heavier are left out."], "values": {"plasma_frequency_eV": 1.88, "rms_fermi_velocity_1e5_m_per_s": 2.98, "resistivity_times_mean_free_path_1e-16_ohm_m2": 48.9, "lowest_plasma_frequency_eV": 1.28, "highest_plasma_frequency_eV": 2.61, "resistivity_times_mean_free_path_along_best_axis_1e-16_ohm_m2": 25.4, "resistivity_times_mean_free_path_along_worst_axis_1e-16_ohm_m2": 111}, "structure": {"cell": {"a": 8.552, "b": 3.085, "c": 8.729, "beta": 107.87}, "sites": [["Zr", "2e", 0.051, 0.25, 0.1922], ["Ta", "2e", 0.1673, 0.25, 0.5821], ["Ta", "2e", 0.4344, 0.25, 0.326], ["Ta", "2e", 0.6846, 0.25, 0.0153], ["N", "2e", 0.1278, 0.25, 0.9645], ["N", "2e", 0.3978, 0.25, 0.5623], ["N", "2e", 0.4747, 0.25, 0.1096], ["N", "2e", 0.73, 0.25, 0.7666], ["N", "2e", 0.7993, 0.25, 0.2554], ["N", "2e", 0.9206, 0.25, 0.5903]], "relaxed_in": "r²SCAN", "starting_structure": "a calculated one from the Alexandria database"}, "ground_state": {"method": "r²SCAN", "program": "dft", "energy_above_hull_meV_per_atom": 27, "magnetic_order": "none"}, "notes_on_the_results": {"notes": ["The plasma frequency is 2.61 eV along b, 1.47 along [10−1] and 1.28 at 2° from [101], with a root mean square of 1.88. On their own k-mesh, these sums have 0.17 states per eV and atom at the Fermi level.", "The resistivity times λ is 25.4 × 10⁻¹⁶ Ω m² along b, 77.5 at 6° from [10−1] and 111 at 4° from [101], with a harmonic mean of 48.9."]}, "run_times": {"this_property": ["r²SCAN single point with band energies, 5 runs (20 atoms, 210 k-points): from 15 s (bands at 104 k-points) to 39 s (bands at 697 k-points) on 16 vCPUs (AMD EPYC), summing to 2.1 min.", "BoltzTraP2, band interpolation and Boltzmann transport, 3 runs (20 atoms, 5 bands): from 4 s (104 irreducible k-points) to 6 s (697 irreducible k-points) on 4 vCPUs (AMD EPYC), summing to 14 s.", "Together these used 35 vCPU-minutes."]}}